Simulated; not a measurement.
{"formula": "BiSbO3", "space_group": "C2/c", "property": "refractive index and optical absorption", "method": {"name": "r²SCAN by independent particles, moved to HSE06's gap, without excitons, local fields, phonons or spin–orbit coupling", "program": "dft", "known_error": "In our tests on 54 crystals with direct gaps over 1.2 eV, it missed the refractive index measured below the gap by 3% on average, while Abbe numbers were about a quarter too high, and absorption near the edge was often only half the measured."}, "notes": ["If p, d or f levels of Bi and Sb form a band edge, spin–orbit coupling mixes them, which can brighten a weak or forbidden transition, though not one that parity forbids, and can shrink the spread between polarisations.", "The onsets share the error of HSE06's gap. In our tests on 56 compounds of Tl, Pb or Bi, HSE06 without spin–orbit coupling missed the measured gap by 0.5 eV on average, and was usually too wide.", "Coordinates of k are in the reciprocal axes of the conventional cell.", "The remaining notes are on the crystal's structure and ground state.", "With spin–orbit coupling a gap in r²SCAN is usually too narrow, so it needn't be nearer the real one than the gap without."], "caution": "Some of these results are doubtful; see the notes after them.", "values": {"refractive_index_at_long_wavelengths": 2.31, "electronic_permittivity": 5.32, "refractive_index_at_589_nm": 2.42, "refractive_index_at_589_nm_by_polarisation": {"along b": 2.38, "at 42° from a": 2.42, "at 27° from c": 2.47}, "birefringence_at_long_wavelengths": 0.08, "birefringence_at_589_nm": 0.083, "abbe_number": 14, "onset_of_direct_absorption_at_1_per_μm_eV": 3.46, "onset_above_band_gap_eV": 0.39, "onset_of_direct_absorption_at_10_per_μm_eV": 3.7, "direct_absorption_at_589_nm_per_μm": 0, "efficiency_of_an_ideal_solar_cell_0.5_μm_thick_by_direct_absorption_percent": 1.4}, "structure": {"cell": {"a": 10.721, "b": 6.058, "c": 10.968, "beta": 104.96}, "sites": [["Bi", "4c", 0.25, 0.25, 0], ["Bi", "4e", 0, 0.238, 0.25], ["Sb", "8f", 0.1314, 0.3323, 0.6403], ["O", "8f", 0.0757, 0.3583, 0.086], ["O", "8f", 0.1399, 0.4459, 0.8135], ["O", "8f", 0.1969, 0.075, 0.3754]], "relaxed_in": "r²SCAN", "starting_structure": "a calculated one from the Alexandria database"}, "ground_state": {"method": "r²SCAN", "program": "dft", "energy_above_hull_meV_per_atom": 114, "magnetic_order": "none"}, "notes_on_the_results": {"notes": ["Every transition is moved up by 0.62 eV, which makes the least direct gap 3.07 eV, as in HSE06. That is also its band gap.", "The transition across r²SCAN's least direct gap, at the zone-boundary point k = (1, 0, 0), is forbidden or nearly so: its Kane energy 2|p|²/m is under 0.01 eV. The first transition at that point whose mean Kane energy is 1 eV or more lies 0.43 eV higher.", "Direct absorption that is under 1 per μm, but can still matter in a thick piece, begins at the least direct gap of 3.07 eV.", "Some polarisation reaches 1 per μm at 3.45 eV, and at 3.64 eV all of them do, a spread of 0.19 eV. The first polarisation lies along b and the last nearly perpendicular to the bc plane, 90° apart.", "Up to 10 eV, the mean ε₂, smoothed by 0.1 eV, has a peak of 7.1 at 5.7 eV.", "Sunlight (AM1.5G) offers 1.5 mA/cm² above the band gap of 3.07 eV, of which a film 500 nm thick on a mirror, with no reflection at its front, absorbs 0.5. With only the radiative loss of a perfect absorber with that gap, a film's efficiency would be 1.4%.", "Spin–orbit coupling, which is left out, narrows the least direct gap by 0.51 eV, and may move the onsets by as much. The Abbe number would be lower, with the edge so near to blue light. A solar cell's efficiency could be far from this one.", "The remaining notes are on the crystal's structure and ground state.", "Another structure of this formula, one built by analogy with a form of SbAsO₃, in space group P2_1/c, lies 47 meV per atom below the crystal.", "Without spin–orbit coupling, a wide gap in r²SCAN of an oxide of Bi is typically within about 10% of the measured edge of absorption."]}, "run_times": {"this_property": ["HSE06 single point with band energies (20 atoms, 30 k-points, bands at 4 k-points): 34 s on 16 vCPUs (Intel Xeon).", "r²SCAN single point with independent-particle optics (20 atoms, 64 k-points, 166 bands, k·p interpolation between the k-points): 2.6 min on 4 vCPUs (Intel Xeon).", "r²SCAN single point with independent-particle optics (20 atoms, 64 k-points, 1 k-point for the optics, 31 empty bands): 43 s on 4 vCPUs (Intel Xeon).", "Together these used 23 vCPU-minutes."]}}